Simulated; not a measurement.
{"formula": "RaTc2P2", "space_group": "I4/mmm", "property": "electric field gradients and quadrupole couplings", "method": {"name": "r²SCAN", "program": "dft", "known_error": "In our tests on 74 crystals, none a known magnet or with a U, 83 quadrupole couplings lay typically 10% from the measured ones, but small ones can be far off, and in four salts with nearly degenerate d orbitals Fe's Mössbauer splittings were mostly 1.6 to 3 times too large."}, "notes": ["The gradients are for atoms at rest. Vzz is the tensor's principal value of largest size. A coupling is the size of eQVzz/h, for the isotope's tabulated quadrupole moment Q (Stone, IAEA, INDC(NDS)-0833, 2021).", "We haven't compared a gradient at Ra with measurement, so the known error doesn't cover it.", "The gradients are those of the magnetic state, whose order, uneven filling of the orbitals or slight distortion can give a site a gradient or an asymmetry that the structure's symmetry forbids. Where it makes a site's atoms differ, the largest is given. An NQR line leaves out the hyperfine field of that order, which would split it.", "The values leave out spin–orbit coupling.", "The remaining notes are on the crystal's structure and ground state.", "Nearly all the compounds of Ra from which the hull is built are copies of like elements' compounds, so a missing competing phase is likelier than usual."], "caution": "Some of these results are doubtful; see the notes after them.", "structure": {"cell": {"a": 4.054, "c": 12.887}, "sites": [["Ra", "2a", 0, 0, 0], ["Tc", "4d", 0, 0.5, 0.25], ["P", "4e", 0, 0, 0.3438]], "relaxed_in": "r²SCAN", "starting_structure": "a guess, made by putting other elements into another crystal's structure, with its cell estimated from like compounds, by learned potentials and a fit to DFT's volumes"}, "values": {"sites": {"Ra": {"Vzz_1e21_V_per_m2": -31.5, "asymmetry": 0.0}, "Tc": {"Vzz_1e21_V_per_m2": 9.92, "asymmetry": 0.0, "Vzz_axis": "along c", "isotope": "99Tc", "quadrupole_coupling_size_MHz": 30.9, "highest_NQR_line_MHz": 5.16}, "P": {"Vzz_1e21_V_per_m2": -0.44, "asymmetry": 0.0}}}, "ground_state": {"method": "r²SCAN", "program": "dft", "energy_above_hull_meV_per_atom": 24, "magnetic_order": "ferromagnetic", "kind_of_order_is_decided_in_this_method": false}, "notes_on_the_results": {"notes": ["By Löwdin's projections, Tc's d orbitals hold 6.32 electrons, and dxy + dx²−y² − (dxz + dyz)/2 − dz² is −0.19, with z along the axis of Vzz. These counts move charge from anions to cations, so they compare only between sites with like neighbours, and to about 0.03 electron. A positive imbalance makes Vzz more positive, but uneven p orbitals, which aren't counted, often outweigh it.", "At Ra and P, a coarser mesh of k-points may change the gradient by up to a quarter, or by 0.04 × 10²¹ V/m² where it is small.", "The remaining notes are on the crystal's structure and ground state.", "The crystal lies 24 meV per atom above another structure of this formula, one built by analogy with a form of BaTc₂P₂, in space group Fddd.", "The magnetic order is undecided, since the lowest states are too close to rank with confidence. DFT often gives a metal weak moments that the real one lacks, so this one's may not be real."]}, "run_times": {"this_property": ["r²SCAN single point with electric field gradients (5 atoms, 4,000 k-points, spin-polarised): 42 s on 16 vCPUs (Intel Xeon).", "r²SCAN single point with electric field gradients (5 atoms, 1,728 k-points, spin-polarised): 77 s on 4 vCPUs (Intel Xeon).", "r²SCAN single point (5 atoms, 800 k-points, spin-polarised): 41 s on 4 vCPUs (Intel Xeon).", "Together these used 19 vCPU-minutes."]}}